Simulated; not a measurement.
{"formula": "FeNiPdPt", "space_group": "I-4m2", "property": "optical response and colour of a metal", "method": {"name": "r²SCAN", "program": "dft", "known_error": "In our tests on 21 metals, its reflectance near 633 nm missed the measured one by 4 percentage points in the median, but by 19 to 28 in copper, TiN and AuAl₂, and in an earlier test by 38 in VN."}, "notes": ["The spectrum is that of independent particles, without local fields or spin–orbit coupling. The free electrons' damping isn't calculated, but taken as 0.1 eV. The transitions between bands are smeared by 0.1 eV, and their lifetimes, which would smooth peaks and dips, are left out.", "A reflectance is a flat surface's at normal incidence, and the colour is that of its mirror reflection in daylight. They and ε are means over polarisations. The film is free-standing and has that mean ε, and the sunlight is AM1.5G. The sphere is far smaller than the wavelength, and a value for a range is a mean over photon energy.", "These are the figures of the magnetic order that is given, and can change much with that order. The plasma energy and colour can be far off if the moments are false.", "The lowest plasmon is taken as the first energy at which ε₁ rises through zero with an ε₂ under 2, or under 5 if that zero is sharp.", "The remaining notes are on the crystal's structure and ground state.", "r²SCAN puts the magnetic metals Cr, Fe and Co too low in energy beside many of their compounds, so one that has been made can seem unstable, most of all where that element is among its competing phases.", "r²SCAN can give a metal moments that are too large, or that the real one lacks, and can choose the wrong order."], "values": {"unscreened_plasma_energy_of_free_electrons_eV": 5.71, "least_unscreened_plasma_energy_over_polarisations_eV": 5.59, "polarisation_of_plasmon_and_onset": "none, as they are those of the mean ε", "lowest_plasmon_eV": null, "interband_onset_eV": null, "reflectance_percent": {"450 nm": 66, "550 nm": 67, "633 nm": 68, "650 nm": 68}, "permittivity_at_633_nm": {"ε1": -11, "ε2": 35}, "interband_ε2": {"0.5 eV": 68, "0.75 eV": 29, "1 eV": 23, "1.25 eV": 33, "1.5 eV": 39, "2 eV": 33, "3 eV": 14, "5 eV": 5.8}, "plasmonic_quality_−ε1/ε2_at_633_nm": 0.3, "colour_CIELAB": {"L*": 86, "a*": 0, "b*": 1, "C*": 1}, "sunlight_absorbed_by_an_opaque_piece_percent": 33, "daylight_through_a_10_nm_film_percent": 14, "width_of_hyperbolic_range_eV": 0.0, "absorption_of_a_small_sphere_in_water_um2_per_um3": {"400 to 700 nm": 11, "700 to 1350 nm": 3.9}, "mean_interband_ε2_from_800_to_2500_nm": 34}, "structure": {"cell": {"a": 3.858, "c": 7.201}, "sites": [["Fe", "2a", 0, 0, 0], ["Ni", "2b", 0, 0, 0.5], ["Pd", "2c", 0, 0.5, 0.25], ["Pt", "2d", 0, 0.5, 0.75]], "relaxed_in": "r²SCAN", "starting_structure": "a calculated one from the Alexandria database"}, "ground_state": {"method": "r²SCAN", "program": "dft", "energy_above_hull_meV_per_atom": 37, "magnetic_order": "ferromagnetic"}, "notes_on_the_results": {"notes": ["The free electrons' plasma energy is 5.71 eV (5.6 across c and 5.9 along c). The mean ε₁ first rises through zero at 1.10 eV, but with an ε₂ of 29 that is too damped to count as a plasmon. The mean ε has no plasmon up to 24 eV.", "Up to 8 eV, the mean ε₂ of the transitions between bands has a local peak of 40 at 1.6 eV. It is already over 1 at 0.3 eV, the lowest energy that is looked at, so no onset is given.", "The absorption of a small sphere of it in water has no strong, clear peak between 0.5 and 5 eV, but rises to 91 μm² per μm³ by 5 eV. The sphere's plasmon needs ε₁ near −3.5 and a small ε₂.", "From 7.56 eV to 8 eV, the highest that is looked at, ε₁ is negative for one polarisation and positive for another, and that is the widest of several such stretches. But to count as hyperbolic it has to be larger in size than ε₂ in both, and no such range is 0.05 eV wide. Within that stretch it comes nearest at 7.92 eV, where ε is −0.39 + 3.0i across c and 0.25 + 3.7i along c."]}, "run_times": {"this_property": ["r²SCAN single point with independent-particle optics (4 atoms, 3,888 k-points, 972-point k-mesh for the optics, 77 bands, k·p interpolation between the k-points, spin-polarised): 2.5 min on 4 vCPUs (AMD EPYC)."]}}